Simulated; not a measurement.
{"material": "amorphous Si₃₃Te₆₇", "family": "selector and phase-change alloys", "design": {"base": "Te", "second": "Si", "second_percent": 33, "third": null, "third_percent": 0, "fourth": null, "fourth_percent": 0}, "nominal_atomic_percent": {"Si": 33.0, "Te": 67.0}, "method": "One cell of this glass, which learned potentials quenched from the melt and DFT then relaxed. One cell's values scatter about the glass's. The melts were cooled under a load, which was chosen to bring six trial glasses near their measured densities. So fast a quench leaves more disorder than a real glass has, and the composition may really crystallise or unmix. VASP then calculated the cells in r²SCAN+rVV10 at one k-point, without spin. A cell counts as relaxed if no force is over 0.15 eV/Å. A learned potential proposes how the ions follow a strain or a field, and directions in which it slides are pinned. That can leave one cell's modulus a fifth too high. The moduli are Voigt's averages, an upper bound. Neighbours are counted within 0.4 Å of the sum of their covalent radii but not across four-membered rings, and their means are over the atoms. The mean bond length averages each kind of bond's median. The formation energy is from the elements' crystals and molecules, whose runs had their own cutoff and k-meshes, with no correction. The electrons' responses are plain r²SCAN's. The spectrum is of independent electrons on a finer mesh, with the empty bands raised by HSE06's shift. Tauc's line is fitted where α is 100,000 to 400,000 per cm. The index is at 1550 nm, from that spectrum alone. The index leaves out the defects' absorption, below the Tauc gap or under 0.25 eV in r²SCAN. A nearly gapless cell's index can be a fifth from the others'.", "check_against_measurements": {"summary": "Against measurements on chalcogenide films and glasses, this method's mean error, and its root-mean-square error in a change, were: density 3% low and 4% (32 cases, and 1 with no value); Young's modulus 14% low and 20% (32 cases); index 7% high and 11% (18 cases); dielectric constant κ 4% high and 24% (8 cases, and 2 with no value); Tauc gap 22% low and 29% (27 cases). Over amorphous materials of all sorts, they were 1% high and 2% for 50 bond lengths, and 1% high and 13% for 53 coordination numbers. Between like materials the Tauc gap did no better than predicting no change. There were too few cases to judge dielectric constant κ. No formation energy or thermal conductivity was compared.", "properties": {"density": {"bar": "met", "least_change_taken_as_resolved": "10%"}, "Young's modulus": {"bar": "missed, with an error in a change of 20%, against a bar of 13% and 44% for predicting no change", "least_change_taken_as_resolved": "22%"}, "refractive index": {"bar": "missed, with an error in a change of 11%, against a bar of 3.5% and 22% for predicting no change", "least_change_taken_as_resolved": "13%"}, "mean bond length": {"bar": "missed, with an error in a change of 2.7% among films, against a bar of 2% and 22% for predicting no change", "least_change_taken_as_resolved": "4%"}, "mean coordination number": {"bar": "missed, with an error in a change of 13% (15% among films), against a bar of 10% and 69% for predicting no change", "least_change_taken_as_resolved": "17%"}}, "failed": {"Tauc gap, between like materials": "an error in a change of 29%, against a bar of 9% and 24% for predicting no change"}}, "atoms_in_the_cell": {"Si": 33, "Te": 67}, "density_g_per_cm3": 4.301, "youngs_modulus_gpa": 16.377, "mean_coordination": 2.68, "mean_bond_length_angstrom": 2.541, "formation_energy_ev_per_atom": 0.014, "bulk_modulus_gpa": 12.427, "shear_modulus_gpa": 6.396, "failures": [], "structure_from_the_learned_potential": {"cubic_cell_side_angstrom": 15.367, "positions_angstrom": {"Si": [[13.347, 8.125, 10.022], [7.678, 7.794, 11.682], [0.793, 11.397, 1.76], [14.042, 10.837, 4.105], [0.073, 1.471, 2.001], [1.039, 13.886, 9.112], [1.56, 5.804, 11.547], [4.42, 0.398, 9.312], [8.541, 13.089, 3.873], [14.089, 7.816, 6.452], [5.571, 13.872, 8.423], [0.246, 7.974, 9.5], [5.158, 7.176, 2.131], [14.263, 4.551, 4.133], [13.58, 11.805, 11.164], [11.488, 1.647, 9.047], [1.645, 13.522, 1.22], [0.168, 1.244, 15.036], [8.909, 7.061, 3.607], [5.776, 6.626, 5.53], [4.262, 12.273, 7.272], [11.976, 0.888, 0.601], [8.784, 14.22, 0.197], [12.418, 14.869, 9.262], [14.835, 8.675, 13.238], [11.273, 13.058, 5.787], [6.221, 10.232, 9.904], [5.895, 15.188, 13.17], [8.191, 7.862, 0.171], [8.128, 1.039, 0.735], [7.096, 5.963, 2.614], [6.528, 13.855, 4.813], [9.128, 4.138, 10.222]], "Te": [[10.702, 13.338, 8.246], [9.912, 8.604, 1.899], [12.382, 5.131, 2.61], [13.777, 12.802, 5.652], [12.595, 14.081, 11.659], [12.175, 10.329, 9.663], [4.342, 6.774, 13.892], [0.318, 7.906, 0.059], [4.087, 10.07, 8.52], [7.714, 1.572, 3.136], [13.059, 3.191, 10.262], [13.95, 3.464, 6.381], [13.701, 10.896, 13.524], [0.183, 14.128, 14.609], [12.444, 6.758, 8.109], [3.708, 13.876, 13.304], [13.645, 11.356, 1.673], [14.621, 0.054, 8.16], [11.068, 4.377, 11.785], [7.84, 5.355, 0.303], [1.972, 2.644, 13.977], [3.899, 5.015, 11.779], [1.612, 8.481, 11.656], [13.185, 0.786, 2.827], [7.91, 12.299, 1.553], [5.993, 1.664, 14.921], [6.918, 12.646, 10.163], [0.68, 11.887, 10.608], [3.822, 2.104, 7.646], [10.096, 2.544, 0.314], [0.062, 4.65, 13.208], [5.57, 9.181, 12.112], [7.496, 5.21, 11.938], [13.311, 2.002, 14.148], [5.368, 0.137, 3.297], [6.334, 3.776, 8.019], [1.698, 15.22, 3.089], [13.167, 7.022, 12.314], [8.201, 8.708, 9.382], [2.157, 10.071, 0.083], [5.925, 9.053, 0.613], [12.569, 8.902, 4.778], [11.593, 1.953, 6.502], [9.686, 11.206, 5.12], [4.902, 6.12, 7.84], [2.03, 13.362, 6.849], [2.383, 15.319, 10.714], [8.998, 5.294, 8.074], [6.275, 4.411, 4.387], [1.179, 10.468, 4.076], [0.727, 3.852, 2.517], [8.042, 13.84, 13.198], [9.358, 8.604, 13.422], [11.27, 13.878, 0.154], [4.03, 12.858, 0.59], [3.984, 7.871, 4.248], [0.39, 9.457, 7.483], [9.103, 1.572, 9.899], [7.855, 8.109, 5.643], [0.935, 5.596, 9.119], [7.299, 14.943, 6.938], [10.502, 5.366, 4.634], [10.264, 14.867, 4.308], [0.375, 6.293, 5.271], [3.622, 5.562, 0.946], [5.15, 11.749, 4.977], [5.798, 1.438, 11.183]]}}, "structure_relaxed_by_dft": {"cubic_cell_side_angstrom": 15.409, "positions_angstrom": {"Si": [[13.334, 8.13, 10.082], [7.693, 7.792, 11.669], [0.818, 11.444, 1.777], [14.06, 10.871, 4.156], [0.07, 1.481, 1.985], [1.024, 13.903, 9.138], [1.565, 5.828, 11.588], [4.451, 0.374, 9.36], [8.568, 13.193, 3.857], [14.118, 7.848, 6.511], [5.622, 13.929, 8.434], [0.191, 8.01, 9.554], [5.206, 7.224, 2.108], [14.325, 4.553, 4.244], [13.549, 11.804, 11.198], [11.501, 1.636, 9.103], [1.683, 13.561, 1.235], [0.201, 1.261, 15.066], [8.94, 7.014, 3.587], [5.765, 6.635, 5.505], [4.288, 12.359, 7.284], [12.018, 0.904, 0.604], [8.83, 14.281, 0.143], [12.391, 14.889, 9.326], [14.893, 8.686, 13.292], [11.299, 13.114, 5.826], [6.248, 10.249, 9.871], [5.954, 15.186, 13.178], [8.239, 7.852, 0.135], [8.182, 1.045, 0.697], [7.107, 5.966, 2.601], [6.557, 13.964, 4.794], [9.176, 4.199, 10.219]], "Te": [[10.716, 13.319, 8.286], [10.02, 8.492, 1.842], [12.453, 5.038, 2.675], [13.811, 12.829, 5.714], [12.524, 14.061, 11.715], [12.15, 10.327, 9.693], [4.321, 6.839, 13.913], [0.352, 7.927, 0.07], [4.126, 10.136, 8.484], [7.759, 1.624, 3.086], [13.1, 3.164, 10.309], [13.966, 3.511, 6.497], [13.744, 10.913, 13.563], [0.27, 14.191, 14.643], [12.434, 6.771, 8.155], [3.807, 13.819, 13.333], [13.707, 11.406, 1.713], [14.615, 0.024, 8.242], [11.112, 4.442, 11.787], [7.79, 5.348, 0.263], [1.991, 2.67, 13.996], [3.943, 5.091, 11.803], [1.594, 8.491, 11.686], [13.247, 0.723, 2.812], [7.935, 12.386, 1.532], [6.029, 1.608, 14.939], [7.007, 12.641, 10.093], [0.616, 11.962, 10.7], [3.833, 2.125, 7.73], [10.147, 2.588, 0.352], [0.066, 4.677, 13.269], [5.621, 9.228, 12.094], [7.544, 5.212, 11.968], [13.373, 1.974, 14.174], [5.379, 0.258, 3.37], [6.324, 3.741, 8.01], [1.699, 15.283, 3.077], [13.217, 7.019, 12.389], [8.198, 8.692, 9.352], [2.184, 10.093, 0.101], [6.023, 9.104, 0.602], [12.584, 8.931, 4.832], [11.633, 1.933, 6.55], [9.69, 11.285, 5.112], [4.902, 6.093, 7.813], [2.017, 13.392, 6.879], [2.396, 15.304, 10.736], [9.033, 5.339, 8.073], [6.237, 4.422, 4.366], [1.155, 10.502, 4.098], [0.717, 3.844, 2.59], [8.141, 13.882, 13.18], [9.388, 8.58, 13.418], [11.302, 13.926, 0.256], [4.057, 12.853, 0.589], [3.988, 7.914, 4.208], [0.341, 9.518, 7.551], [9.116, 1.617, 9.949], [7.856, 8.114, 5.585], [0.863, 5.62, 9.167], [7.326, 15.025, 6.947], [10.505, 5.311, 4.636], [10.291, 14.965, 4.401], [0.382, 6.34, 5.338], [3.614, 5.633, 0.937], [5.122, 11.9, 4.948], [5.77, 1.445, 11.254]]}}, "run_times": ["melt and quench on a learned NEP in LAMMPS, and an anneal on PET-MAD-S 1.6, 6 runs (100 atoms): 842 to 1,155 s each on 4 vCPUs (AMD EPYC).", "r²SCAN+rVV10 relaxation in VASP, 6 runs (100 atoms): 373 to 2,117 s each on 16 vCPUs (AMD EPYC, Intel Xeon).", "r²SCAN response to a field in VASP, 4 runs (100 atoms): 985 to 1,985 s each on 16 vCPUs (AMD EPYC, Intel Xeon).", "r²SCAN+rVV10 force constants in VASP, 4 runs (100 atoms): 432 to 917 s each on 16 vCPUs (AMD EPYC, Intel Xeon).", "r²SCAN+rVV10 elastic constants in VASP, 6 runs (100 atoms): 802 to 1,339 s each on 16 vCPUs (AMD EPYC, Intel Xeon).", "HSE06 levels in VASP, 4 runs (100 atoms): 133 to 202 s each on 16 vCPUs (AMD EPYC, Intel Xeon).", "r²SCAN optical spectrum in VASP, 4 runs (100 atoms): 479 to 814 s each on 16 vCPUs (AMD EPYC)."]}